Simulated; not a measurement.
{"step": "Al(CH3CH(CH2)CH3)2* + TaCl5* → Al(CH3CH(CH2)CH3)2Cl* + TaCl4*", "abbreviations": {"CH3CH(CH2)CH3": "isobutyl, C4H9"}, "face": "Al₃Ta(110)", "about": "Part of a network of reactions for the thermal atomic layer deposition of Al3Ta on itself. The slab was cut from the crystal at rev-vdW-DF2's lattice (a = 3.846, c = 8.550 Å), and is 8.1 Å thick, with its lowest 57% of atoms held and Al outermost. In rev-vdW-DF2 it had the lowest surface energy of 23 endings of 9 low-index faces that aren't polar, each in its smallest cell, at chemical potentials midway between those of the film's equilibria with its two neighbouring solids. In rev-vdW-DF2's tests of this slab with Cl, CO and an adatom, a finer k-mesh than the energies' moved an energy of adsorption by up to 0.01 eV (0.7%), a wider cell (where the site was the same) by 0.01 eV (0.6%), and more held layers by 0.04 eV (2.3%), where the percentages are of those energies' mean size.", "method": "Plane-wave PAW DFT in our DFT code. rev-vdW-DF2 made the structures and vibrations, from starts that learned potentials proposed, and r²SCAN+rVV10, optB88-vdW and RPBE are single points on those structures. optB88-vdW is close kin to rev-vdW-DF2, so their agreement shows little, and RPBE has no dispersion, so it binds large fragments too weakly. A star marks what is adsorbed. Each fragment is alone in its cell on a clean face, where a film that grows is crowded and rough. Energies are electronic, with no zero-point energy unless they say so. The slab is Al88Ta24, with its lowest 64 atoms held, in a cell of 1.86 nm² by 27.5 Å, with a dipole correction. Its k-mesh is 2×2 shifted for structures and 3×3 shifted for energies, which are extrapolated from a Gaussian smearing of 0.2 eV. Each energy had a search for lower electronic states. rev-vdW-DF2's also tested for a magnet, and the other methods have spin only where it found one. Wavenumbers are with the slab held still, so by the reduced mass the stretch of a bond to one of its atoms is too low, by up to about half where that atom is much the lighter. Reactants and products are each at their lowest found, and apart, from runs that aren't among those timed here. For a metal complex that any cycle doses, a whole silane, H2, O2, O3 and N2O, that is only among the forms in which it lands from the gas. Atoms count as bonded within 1.22 times the sum of their covalent radii plus 0.1 Å, and hollows of different stacking aren't told apart.", "search": "The learned potential PET-MAD began 18 scans and 40 guesses with the bonds half made, and refined the lowest, which it also tried at 24 other places. Another learned potential climbed from 32 copies of the lowest tops. DFT tried 3 of the lowest paths, and a lower one may exist. Moves between sites and conformers are taken to be faster than the step. One calculator jumped between all these structures, which is the likely cause of any warning on its trajectory's energy.", "known_errors": ["Against 15 barriers of small molecules on Ru, Rh, Ir and NiAl, derived from measurements (three are those of functionals that match molecular beams, one of them RPBE), the mean absolute error was 0.41 eV (46% of the mean size) in rev-vdW-DF2, 0.50 (55%) in r²SCAN+rVV10, 0.35 (39%) in optB88-vdW and 0.16 (18%) in RPBE. On average rev-vdW-DF2 put the 7 from the gas 0.56 eV (77%) too low, the 5 splittings on the surface 0.29 eV (31%) too low and the 3 recombinations 0.28 eV (22%) too high. In rev-vdW-DF2, 29 differences between them of over 0.2 eV (0.87 on average) were 58% off, and 86% had the right sign. So rev-vdW-DF2 missed our pass mark (0.2 eV and 25%, with differences under 50% off and 85% right in sign). RPBE met it. Trends between faces are barely tested. No measured case had a halogen, a precursor or a large ligand, or was on Mo or a silicide.", "In all 26 whole reactions that were checked against tabulated enthalpies (of metal halides, carbonyls and RuO₄), all four methods put the way from the gaseous precursor to the film too far uphill, by a mean 1.6 to 1.9 eV a molecule (47% to 57% of the mean size). Their spread doesn't show this error, and how it's shared among the steps is unknown.", "A random 162 steps were searched again on PET-MAD alone, about three times as hard and from another seed. In rev-vdW-DF2 its top was over 0.1 eV lower (about 14% of a typical barrier) in 24, and that much higher in 11. Only 10 of the lower ones were converged saddles that lead to the products, and those were at most 0.5 eV lower.", "As a test of the program alone, VASP made r²SCAN+rVV10 single points on the same structures for 1099 steps of smaller fragments without spin. Its barriers differed from our DFT code's by a mean 0.004 eV (0.6% of their mean size), and by at most 0.03."], "outcome": "The top is a saddle that was converged on DFT's forces, with a negative curvature along its mode. DFT relaxations from its two sides gave the structures before and after it. Those could stop at 0.05 eV/Å, so either may be a shelf and no true minimum.", "top_above_the_reactants_eV": {"rev-vdW-DF2": 0.11, "r²SCAN+rVV10": 0.29, "optB88-vdW": 0.08, "RPBE": 0.39, "range": "0.31 eV, 143% of their mean size (0.21 eV without RPBE)"}, "reaction_energy_eV": {"rev-vdW-DF2": -1.33, "r²SCAN+rVV10": -1.33, "optB88-vdW": -1.29, "RPBE": -1.23, "range": "0.10 eV, 8% of their mean size (0.04 eV without RPBE)", "signs": "agree"}, "rates": {"about": "By transition-state theory, at kT/h over the highest in free energy of the top and the two sides, with no tunnelling, diffusion or count of equivalent paths. Where two fragments meet, a constant is per site, and is to be multiplied by both coverages. The adsorbate's atoms vibrate harmonically on a rigid slab, with imaginary modes and those under 50 cm⁻¹ raised to that, which understates the entropy of what is loosely bound.", "°C": [200, 300, 400], "forward": {"rev-vdW-DF2_zero_point_change_to_the_top_eV": 0.0, "rev-vdW-DF2_prefactor_over_the_top_at_300_°C_per_s": "1.1e+12", "log10_rate_constant_per_s": {"rev-vdW-DF2": [10.8, 11.0, 11.2], "r²SCAN+rVV10": [8.9, 9.5, 9.9], "optB88-vdW": [11.1, 11.3, 11.4], "RPBE": [7.9, 8.6, 9.1], "range": [3.2, 2.7, 2.3], "range_without_RPBE": [2.2, 1.8, 1.5]}}, "backward": {"rev-vdW-DF2_zero_point_change_to_the_top_eV": 0.0, "rev-vdW-DF2_prefactor_over_the_top_at_300_°C_per_s": "3.6e+12", "log10_rate_constant_per_s": {"rev-vdW-DF2": [-2.9, -0.2, 1.7], "r²SCAN+rVV10": [-4.7, -1.7, 0.4], "optB88-vdW": [-2.1, 0.4, 2.2], "RPBE": [-4.7, -1.7, 0.4], "range": [2.6, 2.1, 1.8], "range_without_RPBE": [2.6, 2.1, 1.8]}}}, "in_rev-vdW-DF2": {"apart": {"Al(CH3CH(CH2)CH3)2*": "Al to 3 Al and 1 Ta", "TaCl5*": "Ta to 4 Al and 1 Ta; Cl to 1 Al (×4)", "Al(CH3CH(CH2)CH3)2Cl*": "Al to 2 Al and 1 Ta; C to 1 Al; Cl to 1 Al", "TaCl4*": "Ta to 4 Al and 1 Ta; Cl to 1 Al (×4)"}, "along_the_path": {"before": {"eV_against_the_top_on_the_structures_mesh": -0.29, "parting_Ta28–Cl33_Å": 2.51, "forming_Al1–Cl33_Å": 3.32, "bonded": "Al to 2 Al and 1 Ta; C to 1 Al; Ta to 4 Al and 1 Ta; Cl to 1 Al (×4)"}, "top": {"eV_against_the_top_on_the_structures_mesh": 0.0, "parting_Ta28–Cl33_Å": 3.09, "forming_Al1–Cl33_Å": 2.9, "bonded": "Al to 4 Al and 1 Ta; Ta to 4 Al and 1 Ta; Cl to 1 Al (×3); Cl to 2 Al"}, "after": {"eV_against_the_top_on_the_structures_mesh": -1.43, "parting_Ta28–Cl33_Å": 5.58, "forming_Al1–Cl33_Å": 2.33, "bonded": "Al to 4 Al and 1 Ta; C to 1 Al; Ta to 4 Al and 1 Ta; Cl to 1 Al (×5)"}}, "at_the_top": {"bonds_to_the_slab_Å": {"Al1–Ta(s)": [2.9], "Al1–Al(s)": [2.93, 3.07, 3.1, 3.16], "Ta28–Ta(s)": [2.87], "Ta28–Al(s)": [2.96, 3.02, 3.05, 3.05], "Cl29–Al(s)": [2.31], "Cl30–Al(s)": [2.3], "Cl31–Al(s)": [2.36], "Cl33–Al(s)": [2.49, 2.53]}, "own_bonds_Å": {"Al1–C2": 2.02, "C2–C5": 1.54, "C5–C7": 1.53, "C5–C11": 1.53, "Al1–C15": 2.01, "C15–C18": 1.54, "C18–C20": 1.53, "C18–C24": 1.53, "Ta28–Cl29": 2.52, "Ta28–Cl30": 2.6, "Ta28–Cl31": 2.49, "Ta28–Cl32": 2.41, "Ta28–Cl33": 3.09}, "bader_charge_e": -2.18, "bader_charges_e": {"Al1": 1.63, "C2": -0.65, "C5": 0.08, "C7": 0.02, "C11": 0.02, "C15": -0.68, "C18": 0.09, "C20": 0.03, "C24": 0.02, "Ta28": 1.33, "Cl29": -0.74, "Cl30": -0.77, "Cl31": -0.72, "Cl32": -0.57, "Cl33": -0.84}, "work_function_eV": {"clean": 4.01, "with_it": 4.55}, "d_band_centre_of_the_bonded_atoms_when_clean_eV": 0.47, "largest_move_of_a_slab_atom_Å": 0.14, "wavenumbers_cm-1": "58i 34 47 47 53 58 64 72 74 78 82 87 93 102 108 115 125 126 131 149 165 180 186 200 206 219 239 243 247 251 262 262 265 272 296 305 340 373 381 405 408 559 592 616 663 799 811 889 900 924 928 938 942 989 1003 1041 1047 1137 1141 1156 1157 1186 1189 1260 1280 1298 1304 1340 1345 1346 1360 1366 1373 1421 1427 1434 1435 1444 1445 1448 1451 2736 2750 2869 2879 2897 2909 2914 2922 2928 2933 2962 2973 2989 2990 2996 2997 3000 3015", "structure_Å": "Al1 0.00 0.00 1.68; C2 -1.44 0.86 2.80; H3 -2.44 0.64 2.39; H4 -1.39 0.28 3.75; C5 -1.39 2.36 3.17; H6 -1.61 2.93 2.24; C7 -2.49 2.71 4.18; H8 -2.49 3.79 4.41; H9 -2.34 2.16 5.11; H10 -3.48 2.45 3.79; C11 -0.02 2.81 3.67; H12 0.28 2.22 4.56; H13 0.76 2.67 2.90; H14 -0.03 3.87 3.94; C15 1.68 -0.44 2.69; H16 1.97 0.48 3.24; H17 2.51 -0.60 1.96; C18 1.75 -1.64 3.66; H19 1.33 -2.52 3.16; C20 0.93 -1.37 4.92; H21 1.00 -2.22 5.62; H22 1.29 -0.47 5.44; H23 -0.14 -1.23 4.70; C24 3.20 -1.97 4.03; H25 3.79 -2.21 3.13; H26 3.25 -2.84 4.70; H27 3.68 -1.11 4.53; Ta28 -0.42 -5.22 1.69; Cl29 -2.83 -5.58 2.32; Cl30 2.12 -5.29 2.25; Cl31 -0.13 -7.59 2.39; Cl32 -0.36 -4.55 4.00; Cl33 -1.60 -2.38 2.05; Ta(s) 0.07 -0.22 -1.21; Al(s) 0.37 2.34 -0.05; Al(s) -0.10 -2.74 0.10; Al(s) 2.51 0.64 -0.02; Al(s) -2.36 -1.06 0.03; Ta(s) -0.43 -5.26 -1.18; Al(s) -0.65 -7.81 0.10; Al(s) 2.02 -4.38 0.13; Al(s) -2.85 -6.10 0.07"}}, "notes": ["Whatever has over nine atoms other than H is in a wider cell than the rest. Each energy is taken against its own cell's clean slab."], "doubts": ["Some of these results are doubtful; see the notes after them."], "notes_on_the_results": {"doubts": ["Al(CH3CH(CH2)CH3)2Cl* has a pose 0.11 eV lower in rev-vdW-DF2 that counts as broken, though its Al–C distance is only 2.76 Å, so its energy depends on where a bond is taken to end.", "TaCl4* had the program's warning on its electronic state: unconfirmed state.", "The minimum just before the top, with the reactants side by side, lies 0.18 eV below them apart, so the barrier from there is that much higher."]}, "run_times": ["a search for a fragment's poses with the learned potential PET-MAD (139 atoms): 1,029 s on 16 vCPUs (AMD EPYC).", "a search for a step's saddles with the learned potential PET-MAD (145 atoms): 3,296 s on 16 vCPUs (Intel Xeon).", "rev-vdW-DF2 search for a saddle and its ends in our DFT code, with the learned potential PET-MAD choosing the steps, 2 runs (145 atoms): 1,413 to 5,989 s each on 16 vCPUs (AMD EPYC).", "rev-vdW-DF2 relaxation of a slab in our DFT code (112 atoms): 74 s on 16 vCPUs (AMD EPYC).", "rev-vdW-DF2 single point on a slab in our DFT code, with a search for lower electronic states, 2 runs (112 atoms): 42 to 577 s each on 16 vCPUs (AMD EPYC).", "r²SCAN+rVV10 single point on a slab in our DFT code, with a search for lower electronic states, 2 runs (112 to 145 atoms): 257 to 315 s each on 16 vCPUs (AMD EPYC).", "optB88-vdW single point on a slab in our DFT code, with a search for lower electronic states, 2 runs (112 to 145 atoms): 103 to 257 s each on 16 vCPUs (AMD EPYC, Intel Xeon).", "RPBE single point on a slab in our DFT code, with a search for lower electronic states, 2 runs (112 to 145 atoms): 89 to 252 s each on 16 vCPUs (Intel Xeon).", "searches for saddles and their ends with a learned potential, and not DFT (145 atoms): 23 s on one shared H100.", "rev-vdW-DF2 single point on a slab in our DFT code, with a search for lower electronic states (145 atoms): 454 s on 32 vCPUs (Intel Xeon).", "rev-vdW-DF2 force constants of an adsorbate by finite differences in our DFT code, 6 runs (145 atoms): 1,496 to 3,963 s each on 16 vCPUs (AMD EPYC, Intel Xeon)."]}